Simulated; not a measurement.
{"formula": "Sr3MnSn2O9", "space_group": "P-3m1", "property": "altermagnetism and spin splitting", "method": {"name": "r²SCAN+U (U = 1.7 eV on Mn)", "program": "dft", "known_error": "Its classing of a given order agreed with a second analysis for all 137 antiferromagnets in our tests, so it is as sure as the calculated order and structure."}, "notes": ["These values belong to the calculated collinear order, which may well not be the real one, and another order would have others.", "The values leave out spin–orbit coupling.", "The remaining notes are on the crystal's structure and ground state.", "In our tests on oxides, the gap in r²SCAN with a U missed measured ones by 0.5 eV on average, and was about as often too wide as too narrow.", "r²SCAN+U can choose the wrong magnetic order, or give one to a crystal that really has none."], "values": {"is_altermagnet": false, "largest_spin_moment_within_a_sphere_μB": 2.6}, "structure": {"cell": {"a": 5.617, "c": 6.883}, "sites": [["Sr", "1a", 0, 0, 0], ["Sr", "2d", "1/3", "2/3", 0.3381], ["Mn", "1b", 0, 0, 0.5], ["Sn", "2d", "1/3", "2/3", 0.8263], ["O", "3e", 0.5, 0, 0], ["O", "6i", 0.1606, 0.8394, 0.6588]], "relaxed_in": "r²SCAN+U (U = 1.7 eV on Mn)", "starting_structure": "a calculated one from the Alexandria database"}, "ground_state": {"method": "r²SCAN+U", "program": "dft", "energy_above_hull_meV_per_atom": 42, "magnetic_order": "antiferromagnetic"}, "notes_on_the_results": {"notes": ["In the calculated order, spins are opposed in 2/3 of the Mn–Mn pairs at 5.62 Å and in none at 6.88 Å. The real crystal's pattern can be another.", "It isn't an altermagnet, since a translation takes one spin's atoms to the other's, which makes the two spins' bands the same at every k-point. None of the orders that were searched is one."]}}